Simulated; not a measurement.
{"formula": "Sr2CuO2(CO3)", "space_group": "I-42m", "property": "band gap and magnetic moments under pressure", "method": {"name": "r²SCAN, from cells of slightly less and more volume with the shape and atoms relaxed, at 0 K", "program": "dft", "known_error": "In our tests of r²SCAN on nine mostly stiff crystals without moments, the gap's dE/d ln V was on average 1.0 eV from the measured one and its dE/dP 7 meV per GPa, though a soft crystal's error per GPa can be many times that, and those tests say nothing of a magnet's slopes."}, "notes": ["The remaining notes are on the crystal's structure and ground state.", "r²SCAN can choose the wrong magnetic order, or give one to a crystal that really has none."], "caution": "Some of these results are doubtful; see the notes after them.", "structure": {"cell": {"a": 5.498, "c": 15.173}, "sites": [["Sr", "8h", 0, 0.5, 0.1126], ["Cu", "2a", 0, 0, 0], ["Cu", "2b", 0, 0, 0.5], ["C", "4e", 0, 0, 0.246], ["O", "4e", 0, 0, 0.161], ["O", "8i", 0.1439, 0.1439, 0.2877], ["O", "8i", 0.2478, 0.2478, 0.5039]], "relaxed_in": "r²SCAN", "starting_structure": "a calculated one from the Alexandria database"}, "values": {"gap_slope_with_pressure_meV_per_GPa": 1.5, "gap_slope_with_log_volume_eV": -0.14, "least_direct_gap_slope_with_log_volume_eV": 1.7, "log_moment_slope_with_log_volume": 0.17, "hydrostatic_bulk_modulus_GPa": 94.8}, "ground_state": {"method": "r²SCAN", "program": "dft", "energy_above_hull_meV_per_atom": 31, "band_gap_eV": 0.38, "magnetic_order": "ferrimagnetic"}, "notes_on_the_results": {"notes": ["With 1% less and more volume (steps of 0.01 in ln V), and the shape and atoms relaxed, in the same magnetic order, the pressure changes by +0.97 and −0.92 GPa, which is a bulk modulus of 94.8 GPa. Each 1% of volume changes a by 0.28% and c by 0.45%.", "The r²SCAN gap changes by +1 meV when squeezed and by −2 meV when stretched, so dE/d ln V is −0.14 eV and dE/dP is 1.5 meV per GPa.", "The least direct gap changes by −18 meV when squeezed and by +17 meV when stretched, so its dE/d ln V is 1.70 eV and its dE/dP is −18.0 meV per GPa.", "The integral of the spin density's size, which is 0.08 μB per atom, changes by −0.17% when squeezed and by +0.16% when stretched, so d ln m/d ln V is 0.17.", "Its elastic constants didn't settle whether the structure is mechanically stable, and these results are for it with its symmetry kept.", "A slope of under 1 eV in the volume is within the method's error, so even its sign is unsure.", "The remaining notes are on the crystal's structure and ground state.", "Another structure of this formula, one from the Materials Project in space group I-4, lies 8 meV per atom below the crystal.", "Its opposed Cu moments are equal, as in an antiferromagnet, and it counts as ferrimagnetic only because no symmetry relates their sites.", "Without a U, the gap in r²SCAN of a compound with moments on an open d shell can be several times too narrow."]}, "run_times": {"this_property": ["r²SCAN relaxation in a fixed cell, 5 runs (18 atoms, 200 k-points, spin-polarised): from 24 s (1 step) to 46 s (6 steps) on 16 vCPUs, summing to 2.7 min.", "r²SCAN single point with band energies, 3 runs (18 atoms, 200 k-points, bands at 31 k-points, spin-polarised): 16 to 44 s each on 16 vCPUs (Intel Xeon), summing to 88 s.", "Together these used 66 vCPU-minutes."]}}